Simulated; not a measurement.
{"film": "amorphous In–Ga–Zn oxide (In:Ga:Zn = 2:1:3)", "defect": "an oxygen vacancy", "method": "Plane-wave PAW DFT in VASP 6.6.1, with the potentials In_d, Ga_d_GW, Zn, O and H, at 450 eV, in a periodic amorphous cell of about 72 metal atoms, made self-consistent at the one k-point (¼, ¼, ¼). Each run begins with a rough one in PBEsol, which in a charged cell gives a BRMIX warning, as it starts from neutral atoms. Every run is a single point at a structure that r²SCAN relaxed in our DFT code, in a cell that a learned potential had quenched. A defect's structure is a minimum from a search about one site. It needn't be the lowest there, nor its charge the stable one. The cell has one defect for about 100 O, and a uniform background cancels any charge. Its O are matched to the perfect film's by the least movement, which also names any vacant site, and a distance from the defect is from the nearest of that site and its H. The O K edge is the absorption of X-rays by one O's 1s electron, in the dipole approximation, as the mean of three polarisations. The cell is made self-consistent, without spin, with a whole 1s electron or half of one taken from that O and from the cell, in the meta-GGA r²SCAN or LAK. With that density held, the empty levels are found at four special k-points. A line's energy is its level, plus the cost in total energy of the whole hole in the same functional, plus one constant for each method, which puts crystalline ZnO's highest peak at 537.6 eV, the median of seven published spectra, which span 1.1 eV. Lines are Gaussians, 1 eV wide at half height, and there are no vibrations or excitations of a second electron. Everything is for 528 to 548 eV. The edge is where the cross-section first reaches 0.25 Mb, the mean energy is weighted by it, and a peak is a maximum that stands out by 3% of the highest. An initial-state shift is the depth of r²SCAN's 1s level with no hole, less the mean in the perfect cell. For that, the levels of the half of the atoms that lie furthest from the defect are aligned with the perfect cell's. The O is the hydroxyl's, or at a vacancy the one within 4 Å whose level the vacancy changes most, up or down. It's compared with the O at the same site of the perfect film. A film's spectrum would be the mean over all its O. The initial-state shifts aren't corrected for the charged defect's periodic images or background. In, Ga and Zn count as bonded to O within 2.65, 2.35 and 2.5 Å, and to H within 2.45, 2.2 and 2.25, and H to O within 1.3.", "film's_making": "The film is modelled by 7 cubic, periodic and stoichiometric cells of 162 atoms, with no surface and no hydrogen of their own. A learned potential cooled each from a melt, at 10 K/ps from 1,900 to 700 K, at no pressure. 3 more of this film's cells were dropped for beginning to crystallise. r²SCAN relaxed the cells to zero pressure, though a cube keeps a shear stress of about 1 GPa, and aged them: it put a vacancy (neutral, and +2) or a proton at each O, or a hydride beside each metal atom, relaxed, undid that and relaxed again, and kept any form that was over 0.04 eV lower with no O–O or metal–metal bond. A wider search can still find lower ones. A sputtered or ALD film isn't made so, and its structure may differ.", "known_errors": "At three sites in r²SCAN with a whole hole, a 3×3×3 mesh in place of the four k-points changed the cross-section by 1% on average, and moved the edge and peaks by at most 0.1 eV, though a faint peak can come or go. No larger cell was tried, and no second code has repeated a spectrum.", "lab_check": "Six measured peaks of crystalline β-Ga₂O₃, In₂O₃ and Mg(OH)₂ were compared with our nearest ones. On the scale that we had fixed beforehand, from the highest peaks of ZnO and MgO, r²SCAN's with a whole hole were 1.0 eV off on average, or 30% of the peaks' spacing, which misses our bar of 15%. That matched different peaks of MgO, so after seeing the spectra we set the scale here on ZnO alone. On it the miss is 0.5 eV (15%) with a whole hole in either functional, which is no fresh test. Half a hole does as well on the oxides, but gives no separate first peak in the hydroxide. The heights weren't checked, and we found no measured spectrum of a film like these or of a defect.", "series": "O K edges: oxygen vacancies in amorphous In–Ga–Zn oxide (In:Ga:Zn = 2:1:3)", "cell": {"name": "cell 6, site 121", "atoms_with_no_defect": "In24 Ga12 Zn36 O90", "side_Å": 12.56, "film's_density_g/cm³": 6.06}, "charge": "+2", "metals_about_the_vacant_site_in_the_perfect_film": "In2Zn", "atoms_within_4_Å_of_the_defect_or_described_below,_by_their_numbers_in_this_cell,_xyz_in_Å": "the vacant site: 0.00 0.00 0.00; In 12: 1.24 -1.67 -1.08; In 1: -0.47 2.02 -1.33; O 113: -2.61 -0.49 -0.07; O 96: 1.40 2.31 -0.48; O 103: -1.17 0.42 -2.49; Zn 47: -2.04 -0.94 1.66; O 104: 2.77 -0.47 0.02; Ga 31: -2.07 -1.05 -1.73; Ga 27: -0.11 0.98 2.83; O 85: 1.16 -2.66 0.83; O 138: 1.62 -0.26 -2.56; O 151: -0.78 -2.44 -1.68; O 86: -1.87 1.13 2.15; Zn 70: 2.81 1.18 -1.25; O 89: -0.74 -1.03 3.09; O 125: -2.08 2.64 -0.26; O 156: 1.60 0.14 2.99; Zn 69: 1.32 -1.79 2.64; O 77: 0.31 2.71 2.12; Zn 41: 3.14 0.29 1.80; Ga 30: 1.81 3.04 1.17; In 21: -3.55 1.35 0.65", "about_this_form": ["The perfect film here is a lower form of the cell, to which the search for this defect led."], "O": "atom 113", "is": "the most changed O within 4 Å", "neighbours_(and_how_many_O_each_metal_has)": "Ga at 1.84 Å (4 O), Zn at 1.87 Å (4 O), In at 2.19 Å (6 O)", "from_the_defect_Å": 2.65, "in_the_perfect_film": "Ga at 1.93 Å (4 O), Zn at 1.95 Å (4 O), Zn at 2.07 Å (4 O), In at 2.38 Å (6 O)", "moved_from_there_Å": 0.44, "initial-state_shift_in_r²SCAN_eV": 0.2, "of_which_the_change_from_the_perfect_film_eV": -0.64, "absorption_in_the_perfect_film": {"cross-section_in_Mb_at_every_0.5_eV_from_528_eV": {"r²SCAN, whole hole": "0.00 0.00 0.00 0.00 0.00 0.00 0.01 0.03 0.11 0.30 0.63 1.01 1.31 1.46 1.30 0.98 0.81 0.76 0.74 0.79 0.77 0.71 0.62 0.49 0.37 0.32 0.31 0.31 0.30 0.29 0.32 0.34 0.35 0.34 0.31 0.31 0.32 0.33 0.36 0.35 0.31", "r²SCAN, half a hole": "0.00 0.00 0.00 0.00 0.00 0.01 0.02 0.07 0.17 0.31 0.52 0.81 1.18 1.43 1.37 1.20 1.09 1.01 1.04 1.06 1.04 0.98 0.82 0.63 0.50 0.43 0.41 0.39 0.37 0.39 0.42 0.42 0.40 0.37 0.36 0.36 0.37 0.41 0.40 0.35 0.30", "LAK, whole hole": "0.00 0.00 0.00 0.00 0.00 0.00 0.01 0.03 0.12 0.32 0.66 1.05 1.32 1.43 1.25 0.93 0.75 0.70 0.70 0.76 0.74 0.69 0.60 0.47 0.36 0.30 0.29 0.30 0.30 0.29 0.31 0.34 0.35 0.33 0.29 0.29 0.31 0.33 0.36 0.35 0.30"}, "peaks_in_eV_(and_Mb)": {"r²SCAN, whole hole": "534.5 (1.46), 537.6 (0.79), 544.0 (0.35), 547.2 (0.36)", "r²SCAN, half a hole": "534.6 (1.44), 537.3 (1.07), 543.4 (0.42), 546.7 (0.41)", "LAK, whole hole": "534.4 (1.43), 537.6 (0.77), 543.9 (0.35), 547.1 (0.36)"}, "edge_eV": {"r²SCAN, whole hole": 532.39, "r²SCAN, half a hole": 532.3, "LAK, whole hole": 532.36}, "mean_energy_eV": {"r²SCAN, whole hole": 538.15, "r²SCAN, half a hole": 538.36, "LAK, whole hole": 538.12}}, "absorption_with_the_defect": {"cross-section_in_Mb_at_every_0.5_eV_from_528_eV": {"r²SCAN, whole hole": "0.00 0.00 0.00 0.00 0.00 0.01 0.05 0.12 0.25 0.42 0.57 0.77 0.97 0.96 0.90 0.90 0.92 0.90 0.85 0.80 0.76 0.73 0.64 0.56 0.47 0.38 0.31 0.30 0.30 0.32 0.35 0.37 0.37 0.39 0.41 0.40 0.38 0.38 0.38 0.35 0.32", "r²SCAN, half a hole": "0.00 0.00 0.00 0.00 0.01 0.04 0.10 0.19 0.29 0.36 0.46 0.68 0.89 0.91 0.82 0.88 1.04 1.11 1.10 1.07 1.02 0.94 0.88 0.79 0.63 0.48 0.41 0.38 0.38 0.42 0.44 0.43 0.44 0.47 0.48 0.46 0.45 0.44 0.41 0.37 0.34", "LAK, whole hole": "0.00 0.00 0.00 0.00 0.00 0.03 0.07 0.14 0.29 0.46 0.58 0.78 0.95 0.94 0.90 0.88 0.89 0.88 0.84 0.78 0.74 0.68 0.60 0.53 0.45 0.36 0.30 0.29 0.29 0.31 0.34 0.36 0.37 0.38 0.41 0.40 0.37 0.37 0.37 0.34 0.31"}, "peaks_in_eV_(and_Mb)": {"r²SCAN, whole hole": "534.2 (0.99), 545.1 (0.42)", "r²SCAN, half a hole": "534.2 (0.93), 536.6 (1.11), 544.9 (0.48)", "LAK, whole hole": "534.2 (0.96), 545.1 (0.41)"}, "edge_eV": {"r²SCAN, whole hole": 531.99, "r²SCAN, half a hole": 531.81, "LAK, whole hole": 531.89}, "mean_energy_eV": {"r²SCAN, whole hole": 538.52, "r²SCAN, half a hole": 538.77, "LAK, whole hole": 538.45}}, "change_from_the_perfect_film_eV": {"edge": {"r²SCAN, whole hole": -0.4, "r²SCAN, half a hole": -0.48, "LAK, whole hole": -0.47}, "mean energy": {"r²SCAN, whole hole": 0.37, "r²SCAN, half a hole": 0.41, "LAK, whole hole": 0.33}}, "run_times": ["r²SCAN ground state, with core levels and field gradients, in VASP, 2 runs (161 to 162 atoms): 610 to 656 s each on 16 vCPUs (AMD EPYC).", "r²SCAN single point with a core hole, and its absorption at that density, in VASP, 2 runs (161 to 162 atoms): 1,809 to 2,800 s each on 16 vCPUs (AMD EPYC, Intel Xeon).", "r²SCAN single point with half a core hole, and its absorption at that density, in VASP, 2 runs (161 to 162 atoms): 1,529 to 2,376 s each on 16 vCPUs (Intel Xeon).", "LAK single point with a core hole, and its absorption at that density, in VASP, 2 runs (161 to 162 atoms): 2,034 to 2,308 s each on 16 vCPUs (AMD EPYC, Intel Xeon).", "LAK ground state, with core levels and field gradients, in VASP, 2 runs (161 to 162 atoms): 786 to 840 s each on 16 vCPUs (AMD EPYC)."]}